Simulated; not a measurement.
{"formula": "NiCu", "space_group": "C2/m", "property": "altermagnetism and spin splitting", "method": {"name": "r²SCAN", "program": "dft", "known_error": "Its classing of a given order agreed with a second analysis for all 137 antiferromagnets in our tests, so it is as sure as the calculated order and structure."}, "caution": "The crystal's structure or ground state is in some doubt; see the notes after the results.", "structure": {"cell": {"a": 9.123, "b": 2.48, "c": 4.327, "beta": 116.84}, "sites": [["Ni", "4i", 0.1282, 0, 0.463], ["Cu", "4i", 0.3766, 0, 0.0436]], "relaxed_in": "r²SCAN", "starting_structure": "a calculated one from the Alexandria database"}, "values": {"is_altermagnet": false, "largest_spin_moment_within_a_sphere_μB": 0.48}, "ground_state": {"method": "r²SCAN", "program": "dft", "energy_above_hull_meV_per_atom": 65, "magnetic_order": "antiferromagnetic"}, "notes_on_the_results": {"notes": ["In the calculated order, spins are parallel out to 3.52 Å, and opposed in all of the Ni–Ni pairs at 3.61 Å and in none at 4.27 Å. The real crystal's pattern can be another.", "It isn't an altermagnet, since a translation takes one spin's atoms to the other's, which makes the two spins' bands the same at every k-point. None of the orders that were searched is one.", "The remaining notes are on the crystal's structure and ground state.", "Another structure of this formula, one from the Materials Project in space group R-3m, lies 26 meV per atom below the crystal.", "DFT often gives a metal weak moments that the real one lacks, so this one's may not be real."]}}